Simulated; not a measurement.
{"formula": "Ti2NbSi6", "space_group": "C222", "property": "surface energy and work function", "of": {"face": "(0 0 1)", "termination": "TiSi2, with NbSi2 at 2.20 Å beneath it as cut"}, "method": {"name": "r²SCAN on a slab", "program": "dft", "known_error": "In our r²SCAN tests, work functions were 0.2 eV too low on average and up to 0.7 (37 faces of 16 crystals), and five elements' mean surface energies within 21% of measurement; compounds' are untested."}, "notes": ["The surface stress is rough: in our test on one face of a metal, it went from 0.8 to 1.9 N/m with the mesh and the thickness.", "The cut breaks 20.6 Ti–Si (2.58 Å), 10.3 Si–Si (2.53 Å) and 10.3 Ti–Ti (3.23 Å) bonds per nm², for the two new faces together.", "The slab is bare and stoichiometric. A learned potential (PET-OMat) chose its cut and starting positions, from which r²SCAN relaxed it. A reconstruction may have been missed, and no other thickness was tried."], "values": {"surface_energy_J_per_m2": 2.07, "work_function_eV": 3.82, "tensile_surface_stress_averaged_over_directions_N_per_m": 3.6, "outer_atoms_move_out_from_slab_middle_A": {"Ti": 0.03, "Si": -0.02}}, "structure": {"cell": {"a": 4.745, "b": 8.186, "c": 6.571}, "sites": [["Ti", "4k", 0.25, 0.25, 0.6672], ["Nb", "2a", 0, 0, 0], ["Si", "4g", 0, 0.3365, 0], ["Si", "8l", 0.237, 0.4193, 0.3358]], "relaxed_in": "r²SCAN", "starting_structure": "a calculated one, made by putting other elements into a structure from the Materials Project or the Crystallography Open Database and relaxing it with the learned potential PET-OMat", "slab": {"atoms": 18, "thickness_A": 13.1, "surface_cell": {"a": 4.73, "b": 4.73, "gamma": 119.8}}}, "ground_state": {"method": "r²SCAN", "program": "dft", "energy_above_hull_meV_per_atom": 14, "magnetic_order": "none"}, "run_times": {"this_property": ["The learned potential PET-OMat, first guess at the structure, which DFT may not use (9 atoms): 8 s on 4 vCPUs (Intel Xeon).", "The learned potential PET-OMat, screening and relaxations of candidate slabs, 3 runs (at most 112 atoms): from 46 s (1 face) to 4.3 min (14 faces) on 16 vCPUs (AMD EPYC), summing to 6.5 min.", "r²SCAN relaxation in a fixed cell (18 atoms, 64 k-points, cell with vacuum, 6 steps): 75 s on 4 vCPUs (Intel Xeon Platinum 8375C).", "r²SCAN relaxation in a fixed cell, 4 runs (cell with vacuum): from 46 s (27 atoms, 48 k-points, 6 steps) to 94 s (54 atoms, 24 k-points, 6 steps) on 16 vCPUs (Intel Xeon), summing to 4.8 min.", "r²SCAN single point (18 atoms, 144 k-points, cell with vacuum): 52 s on 4 vCPUs (AMD EPYC).", "r²SCAN single point, 9 runs: from 8 s (9 atoms, 1,440 k-points) to 88 s (27 atoms, 108 k-points, cell with vacuum) on 16 vCPUs (Intel Xeon), summing to 7.1 min.", "Together these used 5.1 vCPU-hours.", "These runs were for 5 cuts of its faces together."]}}